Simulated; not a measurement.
{"formula": "BaVSeS2", "space_group": "Amm2", "property": "magnetic moments under pressure", "method": {"name": "r²SCAN, from cells of slightly less and more volume with the shape and atoms relaxed, at 0 K", "program": "dft", "known_error": "In our tests of r²SCAN on three strongly magnetic metals, the net moment's fall with pressure was within 12% of the measured one in two of them, but three times too small in YFe₂, and in 29 crystals whose d ln m/d ln V was 1 or more, another meta-GGA found no magnetic order in half, and typically differed by a factor of two in the rest."}, "notes": ["The remaining notes are on the crystal's structure and ground state.", "Without a U, r²SCAN can turn an insulating sulfide or selenide with moments into a metal, as r²SCAN did GaV₄S₈ in our tests, though most such metals had no gap in HSE06 either.", "r²SCAN can give a metal moments that are too large, or that the real one lacks, and can choose the wrong order."], "caution": "Some of these results are doubtful; see the notes after them.", "values": {"log_moment_slope_with_log_volume": 0.34, "hydrostatic_bulk_modulus_GPa": 47.7}, "structure": {"cell": {"a": 5.875, "b": 6.757, "c": 11.827}, "sites": [["Ba", "2a", 0, 0, 0], ["Ba", "2b", 0.5, 0, 0.3307], ["V", "4c", 0.2562, 0, 0.6569], ["Se", "4d", 0, 0.2453, 0.2523], ["S", "2a", 0, 0, 0.5066], ["S", "2b", 0.5, 0, 0.8187], ["S", "4e", 0.5, 0.2432, 0.5788]], "relaxed_in": "r²SCAN", "starting_structure": "a calculated one from the Materials Project"}, "ground_state": {"method": "r²SCAN", "program": "dft", "energy_above_hull_meV_per_atom": 54, "magnetic_order": "ferromagnetic"}, "notes_on_the_results": {"notes": ["With 2% less and more volume (steps of 0.02 in ln V), and the shape and atoms relaxed, in the same magnetic order, the pressure changes by +1.00 and −0.91 GPa, which is a bulk modulus of 47.7 GPa. Each 1% of volume changes a by 0.24%, b by 0.43% and c by 0.33%.", "The integral of the spin density's size, which is 0.40 μB per atom, changes by −0.77% when squeezed and by +0.60% when stretched, so d ln m/d ln V is 0.34. The net moment changes by +0.007 and −0.005 μB per formula unit.", "Its elastic constants didn't settle whether the structure is mechanically stable, and these results are for it with its symmetry kept."]}, "run_times": {"this_property": ["r²SCAN relaxation in a fixed cell, 8 runs (10 atoms, 360 k-points, spin-polarised): from 31 s (2 steps) to 62 s (4 steps) on 16 vCPUs (AMD EPYC), summing to 6.0 min."]}}